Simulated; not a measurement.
{"formula": "Sc4IrZn2Ga", "space_group": "R-3m", "property": "Mössbauer parameters", "of": {"nucleus": "193Ir"}, "method": {"name": "r²SCAN", "program": "dft", "known_error": "These runs use's own PAW data, which differ from the ground state's."}, "notes": ["Spin–orbit coupling is left out, which can move the gradients at and beside Ir. In our tests it moved some heavy elements' by next to nothing, and Bi's in Bi₂Se₃ by over half."], "values": {"sites": {"Ir": {"isomer_shift_mm_per_s": 1.84, "quadrupole_splitting_mm_per_s": 0.63, "Vzz_1e21_V_per_m2": 4.08, "asymmetry": 0, "Vzz_axis": "along c (towards a neighbouring Sc)"}}}, "structure": {"cell": {"a": 4.664, "c": 22.799}, "sites": [["Sc", "6c", 0, 0, 0.1216], ["Sc", "6c", 0, 0, 0.3723], ["Ir", "3a", 0, 0, 0], ["Zn", "6c", 0, 0, 0.2493], ["Ga", "3b", 0, 0, 0.5]], "relaxed_in": "r²SCAN", "starting_structure": "a calculated one from the Alexandria database"}, "ground_state": {"method": "r²SCAN", "program": "dft", "energy_above_hull_meV_per_atom": 0, "magnetic_order": "none"}, "notes_on_the_results": {"notes": ["The parameters are for atoms at rest. Velocities are for the γ ray of 73 keV. The splitting has the sign of eQVzz, for the ground level's tabulated quadrupole moment Q of +751 mb (Stone, IAEA, INDC(NDS)-0833, 2021).", "By Löwdin's projections in the DFT code, Ir's d orbitals hold 8.13 electrons, and dxy + dx²−y² − (dxz + dyz)/2 − dz² is +0.04, with z along the axis of Vzz. These counts move charge from anions to cations, so they compare only between sites with like neighbours, and to about 0.03 electron. A positive imbalance makes Vzz more positive, but uneven p orbitals, which aren't counted, often outweigh it.", "The isomer shift is against Ir metal, from the density at the nucleus by a straight line that is fitted to the measured shifts of 7 sites. So few sites make the known error itself unsure, and five of them are complex ions, which we calculated in salts of our own choice."]}, "run_times": {"this_property": ["r²SCAN single point with electric field gradients (8 atoms, 2,916 k-points): 43 s on 4 vCPUs (Intel Xeon).", "r²SCAN single point with electric field gradients on a coarser k-mesh as a check (8 atoms, 1,372 k-points): 33 s on 4 vCPUs (Intel Xeon).", "r²SCAN single point (8 atoms, 784 k-points): 30 s on 4 vCPUs (AMD EPYC).", "Together these used 7.1 vCPU-minutes."]}}